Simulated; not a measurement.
{"formula": "NaClO3", "space_group": "P2_13", "property": "the elastic constants, and the bulk, shear and Young's moduli", "method": {"name": "small strains, starting from the crystal as relaxed in MS2", "program": "VASP 6.6.1", "run_in": "MS2", "as_run": ["VASP strained the relaxed crystal, in MS2."], "in_general": "The cell is strained slightly along each independent direction, its atoms are relaxed, and the elastic constants are read from the stresses, in the ground state's own method and magnetic order. The moduli are Hill's means for a dense polycrystal at 0 K. They say how a perfect crystal gives at first, and nothing of when it yields or breaks. Our DFT code, VASP or ABINIT gives the forces and stresses, and our own scripts fit the constants to them. Outside our DFT code they also relax the atoms, and they correct VASP's stress for its cutoff."}, "notes": ["VASP strained the relaxed crystal, in MS2."], "structure": {"cell": {"a": 6.556}, "sites": [["Na", "4a", 0.0682, 0.0682, 0.0682], ["Cl", "4a", 0.4164, 0.4164, 0.4164], ["O", "12b", 0.0027, 0.198, 0.4058]], "relaxed_in": "MS2", "starting_structure": "a measured one from the Crystallography Open Database"}, "values": {"bulk_modulus_in_GPa": 29, "shear_modulus_in_GPa": 15, "Young's_modulus_in_GPa": 38}, "notes_on_the_results": {"notes": ["Elastic constants in GPa (atoms relaxed under strains of about 1%): C₁₁ = 53.4, C₁₂ = 16.7, C₄₄ = 13.0.", "A polycrystal, by Hill's mean: bulk modulus 28.9 GPa, shear modulus 14.9 GPa, Young's modulus 38.3 GPa, Poisson's ratio 0.28."]}, "run_times": {"this_calculation": ["The learned potential PET-OMat, finite-difference Hessian to precondition DFT's relaxation, 3 runs (20 atoms): 14 to 15 s each on 4 vCPUs (AMD EPYC), summing to 43 s.", "VASP, MS2 relaxation in a fixed cell for the elastic constants, 3 runs (20 atoms, 5×5×5 k-mesh): from 4.8 min (3 steps) to 20 min (11 steps) on 16 vCPUs, summing to 41 min.", "Together these used 11 vCPU-hours."]}}